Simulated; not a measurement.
{"step": "RhO(EtCp)* → RhO* + (EtCp)*", "abbreviations": {"EtCp": "ethylcyclopentadienyl, C7H9"}, "face": "Rh(211)", "about": "Part of a network of reactions for the thermal atomic layer deposition of Rh on itself. The slab was cut from the crystal at rev-vdW-DF2's lattice (a = 3.811 Å), and is 8.4 Å thick, with its lowest 50% of atoms held. It has (111) terraces three atoms wide, between (100) steps. In rev-vdW-DF2's tests of this slab with Cl, CO and an adatom, a finer k-mesh than the energies' moved an energy of adsorption by up to 0.02 eV (1.3%), a wider cell (where the site was the same) by 0.006 eV (0.4%), and more held layers by 0.03 eV (1.7%), where the percentages are of those energies' mean size. The clean slab has no moment in rev-vdW-DF2, but r²SCAN+rVV10 has a magnetic state that is 2 meV an atom lower, which isn't used.", "method": "Plane-wave PAW DFT in our DFT code. rev-vdW-DF2 made the structures and vibrations, from starts that learned potentials proposed, and r²SCAN+rVV10, optB88-vdW and RPBE are single points on those structures. optB88-vdW is close kin to rev-vdW-DF2, so their agreement shows little, and RPBE has no dispersion, so it binds large fragments too weakly. A star marks what is adsorbed. Each fragment is alone in its cell on a clean face, where a film that grows is crowded and rough. Energies are electronic, with no zero-point energy unless they say so. The slab is Rh72, with its lowest 36 atoms held, in a cell of 1.07 nm² by 27.5 Å, with a dipole correction. Its k-mesh is 2×2 shifted for structures and 3×3 for energies, which are extrapolated from a Gaussian smearing of 0.2 eV. Each energy had a search for lower electronic states. rev-vdW-DF2's also tested for a magnet, and the other methods have spin only where it found one. Wavenumbers are with the slab held still, so by the reduced mass the stretch of a bond to one of its atoms is too low, by up to about half where that atom is much the lighter. Reactants and products are each at their lowest found, and apart, from runs that aren't among those timed here. Atoms count as bonded within 1.22 times the sum of their covalent radii plus 0.1 Å, and hollows of different stacking aren't told apart.", "search": "The learned potential PET-MAD began 64 scans, and refined the lowest, which it also tried at 24 other places. Another learned potential climbed from 32 copies of the lowest tops. A second search began from a low pose of RhO(EtCp)* that DFT had relaxed. DFT tried 4 of the lowest paths, and a lower one may exist. Moves between sites and conformers are taken to be faster than the step. One calculator jumped between all these structures, which is the likely cause of any warning on its trajectory's energy.", "known_errors": ["Against 15 barriers of small molecules on Ru, Rh, Ir and NiAl, derived from measurements (three are those of functionals that match molecular beams, one of them RPBE), the mean absolute error was 0.41 eV (46% of the mean size) in rev-vdW-DF2, 0.50 (55%) in r²SCAN+rVV10, 0.35 (39%) in optB88-vdW and 0.16 (18%) in RPBE. On average rev-vdW-DF2 put the 7 from the gas 0.56 eV (77%) too low, the 5 splittings on the surface 0.29 eV (31%) too low and the 3 recombinations 0.28 eV (22%) too high. In rev-vdW-DF2, 29 differences between them of over 0.2 eV (0.87 on average) were 58% off, and 86% had the right sign. So rev-vdW-DF2 missed our pass mark (0.2 eV and 25%, with differences under 50% off and 85% right in sign). RPBE met it. Trends between faces are barely tested. No measured case had a halogen, a precursor or a large ligand, or was on Mo or a silicide.", "In all 26 whole reactions that were checked against tabulated enthalpies (of metal halides, carbonyls and RuO₄), all four methods put the way from the gaseous precursor to the film too far uphill, by a mean 1.6 to 1.9 eV a molecule (47% to 57% of the mean size). Their spread doesn't show this error, and how it's shared among the steps is unknown.", "A random 162 steps were searched again on PET-MAD alone, about three times as hard and from another seed. In rev-vdW-DF2 its top was over 0.1 eV lower (about 14% of a typical barrier) in 24, and that much higher in 11. Only 10 of the lower ones were converged saddles that lead to the products, and those were at most 0.5 eV lower.", "As a test of the program alone, VASP made r²SCAN+rVV10 single points on the same structures for 1099 steps of smaller fragments without spin. Its barriers differed from our DFT code's by a mean 0.004 eV (0.6% of their mean size), and by at most 0.03."], "outcome": "The top is a saddle that was converged on DFT's forces, with a negative curvature along its mode. DFT relaxations from its two sides gave the structures before and after it. Those could stop at 0.05 eV/Å, so either may be a shelf and no true minimum. The Rh–C distance is already 2.67 Å in the minimum before this saddle, as such a bond is stretched in the reactant too.", "top_above_the_reactants_eV": {"rev-vdW-DF2": 0.37, "r²SCAN+rVV10": 0.41, "optB88-vdW": 0.32, "RPBE": 0.33, "range": "0.09 eV, 25% of their mean size (0.09 eV without RPBE)"}, "reaction_energy_eV": {"rev-vdW-DF2": -0.06, "r²SCAN+rVV10": -0.04, "optB88-vdW": -0.08, "RPBE": -0.16, "range": "0.12 eV, of values near zero (0.04 eV without RPBE)", "signs": "agree"}, "rates": {"about": "By transition-state theory, at kT/h over the highest in free energy of the top and the two sides, with no tunnelling, diffusion or count of equivalent paths. Where two fragments meet, a constant is per site, and is to be multiplied by both coverages. The adsorbate's atoms vibrate harmonically on a rigid slab, with imaginary modes and those under 50 cm⁻¹ raised to that, which understates the entropy of what is loosely bound.", "°C": [200, 300, 400], "forward": {"rev-vdW-DF2_zero_point_change_to_the_top_eV": 0.0, "rev-vdW-DF2_prefactor_over_the_top_at_300_°C_per_s": "6.9e+12", "log10_rate_constant_per_s": {"rev-vdW-DF2": [8.9, 9.6, 10.1], "r²SCAN+rVV10": [8.5, 9.3, 9.9], "optB88-vdW": [9.4, 10.0, 10.5], "RPBE": [9.4, 10.0, 10.4], "range": [0.9, 0.7, 0.6], "range_without_RPBE": [0.9, 0.7, 0.6]}}, "backward": {"rev-vdW-DF2_zero_point_change_to_the_top_eV": -0.01, "rev-vdW-DF2_prefactor_over_the_top_at_300_°C_per_s": "8.2e+12", "log10_rate_constant_per_s": {"rev-vdW-DF2": [8.4, 9.2, 9.8], "r²SCAN+rVV10": [8.2, 9.1, 9.7], "optB88-vdW": [8.7, 9.5, 10.0], "RPBE": [7.8, 8.8, 9.4], "range": [0.9, 0.7, 0.6], "range_without_RPBE": [0.5, 0.4, 0.3]}}}, "in_rev-vdW-DF2": {"apart": {"RhO(EtCp)*": "Rh to 5 Rh; C to 1 Rh (×5); O to 2 Rh", "RhO*": "Rh to 5 Rh; O to 2 Rh", "(EtCp)*": "C to 1 Rh (×5)"}, "along_the_path": {"before": {"eV_against_the_top_on_the_structures_mesh": -0.37, "parting_Rh1–C12_Å": 2.67, "bonded": "Rh to 5 Rh; C to 1 Rh (×5); O to 2 Rh"}, "top": {"eV_against_the_top_on_the_structures_mesh": 0.0, "parting_Rh1–C12_Å": 3.5, "bonded": "Rh to 5 Rh; C to 1 Rh (×4); O to 2 Rh"}, "after": {"eV_against_the_top_on_the_structures_mesh": -0.16, "parting_Rh1–C12_Å": 4.32, "bonded": "Rh to 5 Rh; C to 1 Rh (×5); O to 2 Rh"}}, "at_the_top": {"bonds_to_the_slab_Å": {"Rh1–Rh(s)": [2.56, 2.56, 2.61, 2.61, 2.63], "C9–Rh(s)": [2.18], "C10–Rh(s)": [2.16], "C14–Rh(s)": [2.12], "C16–Rh(s)": [2.25], "O18–Rh(s)": [2.0, 2.0]}, "own_bonds_Å": {"C2–C6": 1.52, "C6–C9": 1.51, "C9–C10": 1.45, "C10–C12": 1.46, "C12–C14": 1.44, "C9–C16": 1.48, "C14–C16": 1.44, "Rh1–O18": 2.0}, "bader_charge_e": -0.65, "bader_charges_e": {"Rh1": 0.21, "C2": 0.02, "C6": 0.07, "C9": -0.06, "C10": -0.09, "C12": -0.07, "C14": -0.09, "C16": -0.09, "O18": -0.78}, "work_function_eV": {"clean": 5.15, "with_it": 4.43}, "d_band_centre_of_the_bonded_atoms_when_clean_eV": -1.71, "largest_move_of_a_slab_atom_Å": 0.11, "wavenumbers_cm-1": "52i 48 76 79 118 134 154 166 209 215 238 274 320 340 383 402 516 548 574 640 715 751 757 767 804 836 856 951 973 1005 1017 1037 1045 1148 1177 1235 1259 1305 1315 1334 1341 1386 1402 1414 1430 2840 2875 2917 2968 3011 3066 3088 3098 3121", "structure_Å": "Rh1 0.00 0.00 0.72; C2 6.14 4.76 2.38; H3 7.05 4.77 3.00; H4 6.44 4.72 1.32; H5 5.63 5.73 2.54; C6 5.25 3.57 2.73; H7 5.80 2.63 2.53; H8 5.05 3.59 3.82; C9 3.91 3.51 2.05; C10 3.08 2.33 2.05; H11 3.39 1.35 2.41; C12 1.68 2.75 2.06; H13 0.84 2.09 2.24; C14 1.63 4.18 2.19; H15 0.78 4.75 2.56; C16 2.98 4.66 2.00; H17 3.29 5.70 2.14; O18 -1.15 -1.41 1.54; Rh(s) 1.16 -0.76 -1.42; Rh(s) -0.99 0.99 -1.42; Rh(s) 1.42 1.76 -0.62; Rh(s) -2.41 -0.79 0.11; Rh(s) -0.29 -2.51 0.10; Rh(s) 3.88 2.62 0.07; Rh(s) 1.82 4.36 0.09"}}, "doubts": ["Some of these results are doubtful; see the notes after them."], "notes_on_the_results": {"doubts": ["RhO(EtCp)* is 0.43 eV higher in rev-vdW-DF2 in the lowest pose found with no bond past the usual limit."]}, "run_times": ["a search for a fragment's poses with the learned potential PET-MAD (90 atoms): 924 s on 16 vCPUs (AMD EPYC).", "a search for a step's saddles with the learned potential PET-MAD, 2 runs (90 atoms): 1,751 to 3,491 s each on 16 vCPUs (AMD EPYC, Intel Xeon).", "rev-vdW-DF2 search for a saddle and its ends in our DFT code, with the learned potential PET-MAD choosing the steps, 5 runs (90 atoms): 304 to 6,132 s each on 16 vCPUs (AMD EPYC, Intel Xeon).", "rev-vdW-DF2 relaxation of a slab in our DFT code (72 atoms): 34 s on 16 vCPUs (AMD EPYC).", "rev-vdW-DF2 single point on a slab in our DFT code, with a search for lower electronic states, 3 runs (72 to 90 atoms): 21 to 841 s each on 16 vCPUs (AMD EPYC, Intel Xeon).", "r²SCAN+rVV10 single point on a slab in our DFT code, with a search for lower electronic states, 2 runs (72 to 90 atoms): 139 to 447 s each on 16 vCPUs (AMD EPYC, Intel Xeon).", "optB88-vdW single point on a slab in our DFT code, with a search for lower electronic states, 2 runs (72 to 90 atoms): 38 to 214 s each on 16 vCPUs (AMD EPYC, Intel Xeon).", "RPBE single point on a slab in our DFT code, with a search for lower electronic states, 2 runs (72 to 90 atoms): 29 to 69 s each on 16 vCPUs (AMD EPYC, Intel Xeon).", "searches for saddles and their ends with a learned potential, and not DFT (90 atoms): 30 s on one shared H100.", "rev-vdW-DF2 force constants of an adsorbate by finite differences in our DFT code, 3 runs (90 atoms): 820 to 2,176 s each on 16 vCPUs (AMD EPYC, Intel Xeon)."]}